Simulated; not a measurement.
{"formula": "TaRu3", "space_group": "P-6m2", "property": "optical response and colour of a metal", "method": {"name": "r²SCAN", "program": "dft", "known_error": "In our tests on 21 metals, its reflectance near 633 nm missed the measured one by 4 percentage points in the median, but by 19 to 28 in copper, TiN and AuAl₂, and in an earlier test by 38 in VN."}, "notes": ["The spectrum is that of independent particles, without local fields or spin–orbit coupling. The free electrons' damping isn't calculated, but taken as 0.1 eV. The transitions between bands are smeared by 0.1 eV, and their lifetimes, which would smooth peaks and dips, are left out.", "A reflectance is a flat surface's at normal incidence, and the colour is that of its mirror reflection in daylight. They and ε are means over polarisations. The film is free-standing and has that mean ε, and the sunlight is AM1.5G. The sphere is far smaller than the wavelength, and a value for a range is a mean over photon energy.", "The lowest plasmon is taken as the first energy at which ε₁ rises through zero with an ε₂ under 2, or under 5 if that zero is sharp. The strongest peak of energy loss can lie far higher. Over 8 eV ε₁ often grazes zero, so the plasmon can be many eV wide, and another zero could have counted. Its energy hasn't been tested against measurement."], "caution": "The crystal's structure or ground state is in some doubt; see the notes after the results.", "structure": {"cell": {"a": 2.754, "c": 8.909}, "sites": [["Ta", "1a", 0, 0, 0], ["Ru", "1b", 0, 0, 0.5], ["Ru", "2h", "1/3", "2/3", 0.2661]], "relaxed_in": "r²SCAN", "starting_structure": "an ordered model of a disordered alloy, made by putting other elements into a structure from the Materials Project or the Crystallography Open Database and relaxing it with the learned potential PET-OMat"}, "values": {"unscreened_plasma_energy_of_free_electrons_eV": 6.19, "least_unscreened_plasma_energy_over_polarisations_eV": 4.2, "polarisation_of_plasmon_and_onset": "across c", "lowest_plasmon_eV": 11.13, "interband_onset_eV": null, "reflectance_percent": {"450 nm": 73, "550 nm": 70, "633 nm": 68, "650 nm": 68}, "permittivity_at_633_nm": {"ε1": -1.8, "ε2": 51}, "interband_ε2": {"0.5 eV": 78, "0.75 eV": 80, "1 eV": 54, "1.25 eV": 52, "1.5 eV": 65, "2 eV": 51, "3 eV": 25, "5 eV": 9.7}, "plasmonic_quality_−ε1/ε2_at_633_nm": 0.04, "colour_CIELAB": {"L*": 87, "a*": -1, "b*": -2, "C*": 2}, "sunlight_absorbed_by_an_opaque_piece_percent": 29, "daylight_through_a_10_nm_film_percent": 6, "width_of_hyperbolic_range_eV": 0.0, "absorption_of_a_small_sphere_in_water_um2_per_um3": {"400 to 700 nm": 6.1, "700 to 1350 nm": 2.4}, "mean_interband_ε2_from_800_to_2500_nm": 66}, "ground_state": {"method": "r²SCAN", "program": "dft", "energy_above_hull_meV_per_atom": 311, "magnetic_order": "none"}, "notes_on_the_results": {"notes": ["The free electrons' plasma energy is 6.19 eV (7.0 across c and 4.2 along c). The plasmon is given for light polarised across c, where the crystal conducts best. That polarisation's ε₁ first rises through zero at 1.13 eV, but with an ε₂ of 58 that is too damped to count as a plasmon. The lowest zero that is sharp, or has little loss, is the plasmon at 11.13 eV.", "Up to 8 eV, the mean ε₂ of the transitions between bands has local peaks of 90 at 0.6 eV and 66 at 1.5 eV. For light polarised across c, the ε₂ of the transitions between bands is already over 1 at 0.3 eV, the lowest energy that is looked at, so no onset is given. A clear window, in which it stays under 1 just above the plasmon, is looked for only where the plasmon lies under 5 eV.", "The absorption of a small sphere of it in water has no strong, clear peak between 0.5 and 5 eV, but rises to 45 μm² per μm³ by 5 eV. The sphere's plasmon needs ε₁ near −3.5 and a small ε₂.", "From 0.40 eV to 0.67 eV, ε₁ is negative for one polarisation and positive for another, and that is the widest of several such stretches. But to count as hyperbolic it has to be larger in size than ε₂ in both, and no such range is 0.05 eV wide. Within that stretch it comes nearest at 0.52 eV, where ε is −91 + 99i across c and 39 + 126i along c.", "The remaining notes are on the crystal's structure and ground state.", "Another structure of this formula, one from the Materials Project in space group Pm-3m, lies 246 meV per atom below the crystal."]}, "run_times": {"this_property": ["r²SCAN single point with independent-particle optics (4 atoms, 1,280 k-points, 39 empty bands): 6.5 min on 4 vCPUs (AMD EPYC)."]}}